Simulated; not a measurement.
{"formula": "InAlCl4", "space_group": "Pnma", "property": "effective masses", "method": {"name": "r²SCAN+rVV10 without spin–orbit coupling or phonons, as the bare bands' conductivity masses, averaged over each edge's carriers at 300 K", "program": "The DFT code and BoltzTraP2 26.3.1", "known_error": "In our tests against HSE06 with spin–orbit coupling, r²SCAN's mean masses were 8% off for the electrons of 12 semiconductors and 13% off for the holes of nine, which were mostly too light."}, "notes": ["A carrier's mass is the harmonic mean over directions.", "The distance to the next band is the least at one k-point, among the states within 0.1 eV of the edge.", "Spin–orbit coupling on its heavy atoms can change the masses markedly.", "Coordinates of k are in the reciprocal axes of the conventional cell.", "The remaining notes are on the crystal's structure and ground state.", "The gap of a halide in r²SCAN+rVV10 is typically 25 to 35% too narrow, by our tests."], "caution": "The crystal's structure or ground state is in some doubt; see the notes after the results.", "structure": {"cell": {"a": 10.509, "b": 6.948, "c": 9.265}, "sites": [["In", "4c", 0.2013, 0.25, 0.2249], ["Al", "4c", 0.0667, 0.25, 0.6874], ["Cl", "4c", 0.2406, 0.25, 0.566], ["Cl", "4c", 0.4014, 0.25, 0.9473], ["Cl", "8d", 0.0667, 0.0011, 0.8247]], "relaxed_in": "r²SCAN+rVV10", "starting_structure": "a measured one from the Crystallography Open Database"}, "values": {"electron_mass_mₑ": 1.1, "electron_masses_by_direction_mₑ": {"along a": 0.67, "along b": 1.5, "along c": 1.6}, "electron_density_of_states_mass_mₑ": 2.7, "effective_density_of_conduction_states_at_300_K_per_cm3": 1.1e+20, "conduction_bottom_at": "zone-boundary point k = (0, 0.5, 0.5)", "distance_to_the_next_conduction_band_eV": 0.0, "hole_mass_mₑ": 2.2, "hole_masses_by_direction_mₑ": {"along a": 1.1, "along b": 4.0, "along c": 4.1}, "hole_density_of_states_mass_mₑ": 4.1, "effective_density_of_valence_states_at_300_K_per_cm3": 2.1e+20, "valence_top_at": "near k = (0, 0.32, 0)", "distance_to_the_next_valence_band_eV": 0.0}, "ground_state": {"method": "r²SCAN+rVV10", "program": "dft", "energy_above_hull_meV_per_atom": 0, "magnetic_order": "none"}, "notes_on_the_results": {"notes": ["Two bands meet at the conduction bottom.", "The remaining notes are on the crystal's structure and ground state.", "Its volume ends 5% smaller than in the measured structure from which it began, which is beyond the usual error."]}, "run_times": {"this_property": ["r²SCAN+rVV10 single point with band energies, 6 runs (24 atoms, 16 k-points): from 11 s (bands at 24 k-points) to 47 s (bands at 320 k-points) on 16 vCPUs (AMD EPYC), summing to 3.1 min.", "r²SCAN+rVV10 single point with band energies (24 atoms, 16 k-points, bands at 2 k-points): 17 s on 4 vCPUs (AMD EPYC).", "BoltzTraP2, band interpolation and Boltzmann transport (24 atoms, 8 bands, 541 irreducible k-points): 7 s on 4 vCPUs (Intel Xeon).", "Together these used 52 vCPU-minutes."]}}